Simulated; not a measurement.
{"formula": "AlH3", "space_group": "R-3c", "property": "relaxed structure and ground state", "method": {"name": "revPBE+D3", "program": "dft", "in_general": "The crystal is relaxed with density functional theory in a plane-wave PAW code, using revPBE+D3, with spin. That is revPBE, a GGA functional, with the D3(BJ) correction for dispersion forces. DFT starts from a learned potential's guess (PET-MAD or PET-OMat) where that lies near the starting structure, and from the starting structure too where the guess goes far. A few collinear magnetic orders are tried wherever a moment survives, and the relaxation keeps the starting symmetry unless such an order lowers it. All this is at 0 K, for perfectly ordered crystals, without zero-point energy, spin–orbit coupling or a Hubbard U."}, "values": {"volume_Å3_per_atom": 7.69, "density_g_per_cm3": 1.62, "formation_energy_eV_per_atom": 0.006, "band_gap_eV": 2.87, "least_direct_gap_eV": 3.05, "magnetic_order": "none"}, "structure": {"cell": {"a": 4.273, "c": 11.677}, "sites": [["Al", "6b", 0, 0, 0], ["H", "18e", 0.3435, 0, 0.25]], "relaxed_in": "revPBE+D3", "starting_structure": "a calculated one from the Materials Project", "before_relaxation": {"space_group": "R-3c", "cell": {"a": 4.407, "c": 11.711}, "sites": [["Al", "6b", 0, 0, 0], ["H", "18e", 0.3674, 0, 0.25]]}}, "notes_on_the_results": {"notes": ["Relaxed AlH₃: space group R-3c, 8 atoms in the primitive cell, 7.69 Å³ per atom, 1.62 g/cm³", "Neighbours: Al has 6 H at 1.71 Å [AlH₆ octahedron]. H has 2 Al at 1.71 Å (134° apart). The shortest Al–Al distance is 3.14 Å.", "Formation energy: 0.006 eV per atom, from fcc Al (space group Fm-3m) and H₂ molecules.", "Magnetism: no moments survive from a start with parallel spins.", "Band gap (revPBE+D3): 2.87 eV, indirect, from a point near k = (0.2, 0.13, 0.86) to Γ. The least direct gap is 3.05 eV, at Γ. Here k is in the reciprocal axes of the conventional cell."]}, "run_times": {"this_calculation": ["revPBE+D3 single point, 2 runs (8 atoms): 3 s (5×5×5 k-mesh, spin-polarised) and 4 s (9×9×9 k-mesh) on 4 vCPUs (AMD EPYC).", "revPBE+D3 relaxation (8 atoms, 5×5×5 k-mesh, 7 steps): 4 s on 4 vCPUs (AMD EPYC).", "revPBE+D3 single point with band energies, 3 runs (8 atoms, 162 k-points): from 3 s (bands at 40 k-points) to 4 s (bands at 112 k-points) on 4 vCPUs (AMD EPYC), summing to 10 s.", "s-dftd3, D3 dispersion energies at several volumes (8 atoms): 1 s on 4 vCPUs (AMD EPYC).", "Together these used 88 vCPU-seconds."]}}